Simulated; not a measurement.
{"formula": "LaMgIn2Al", "space_group": "I-4m2", "property": "orbital make-up of the electronic states", "method": {"name": "r²SCAN, with Löwdin's projections of the states", "program": "our DFT code", "known_error": "In our tests on 61 crystals, our DFT code and VASP agreed within 0.05 eV on a centre and 1 point on a share nine times in ten, but another choice of orbitals often changes a share by 10 to 60% of itself, and typically moves a centre by 0.1 eV, or by 0.3 for an early metal's d and 0.7 for a metal's p."}, "notes": ["Our DFT code projects the states on free atoms' orbitals, made orthogonal by Löwdin's method, and our own script averages over energy, so counts and shares are approximate.", "A shell's centre is the mean energy of the middle 80% of its filled states, over all its element's atoms, and its marks are the means around their 10% and 90% points. Its count includes its share of the bonds, so a formally empty shell has one too.", "Energies are from the Fermi level, and states are counted down to −12 eV, or −17 for La 5d, In 5s, In 5p and Al 3p. A shell may have gaps between its marks, so its centre is a mean and needn't be a level. Weight in a distant band can pull a mark far out, and the centre too.", "Densities of states are of both spins, and are converged to about 5%, except beside narrow peaks and in dips. Those at the Fermi level are averaged over about 0.1 eV, so beside a steep edge they take in its tail.", "The rest of the states lies in shells that aren't named, such as most elements' outer s, or in no orbital, as between the atoms. Most metals' empty p shells aren't projected on, so their neighbours' counts and shares take in part of that weight.", "The d shell of La is wide enough to take in part of the neighbours' states, so its weight in the filled states and at the Fermi level can be too high.", "The f shell of La is empty in the free atom, so its count is mixed in from other states, and its weight in the filled states and at the Fermi level depends much on the projection.", "These states are calculated without spin–orbit coupling, which would split In 5p."], "structure": {"cell": {"a": 4.561, "c": 12.113}, "sites": [["La", "2a", 0, 0, 0], ["Mg", "2c", 0, 0.5, 0.25], ["In", "4e", 0, 0, 0.3858], ["Al", "2d", 0, 0.5, 0.75]], "relaxed_in": "r²SCAN", "starting_structure": "a calculated one from the Alexandria database"}, "values": {"filled_shells": {"La 5d": {"electrons_per_atom": 2.2, "centre_eV": -2.05, "lower_mark_eV": -6.1, "upper_mark_eV": -0.3}, "La 4f": {"electrons_per_atom": 0.1, "centre_eV": -1.33, "lower_mark_eV": -4.0, "upper_mark_eV": -0.1}, "In 5s": {"electrons_per_atom": 1.1, "centre_eV": -6.49, "lower_mark_eV": -8.4, "upper_mark_eV": -2.8}, "In 5p": {"electrons_per_atom": 2.5, "centre_eV": -2.75, "lower_mark_eV": -6.2, "upper_mark_eV": -0.9}, "Al 3p": {"electrons_per_atom": 2.3, "centre_eV": -3.31, "lower_mark_eV": -7.1, "upper_mark_eV": -1.2}}, "states_at_the_fermi_level_per_eV_per_atom": 0.54, "mean_states_per_eV_per_atom_in_ranges_from_the_fermi_level": {"−1.5 to 0 eV": 0.35, "−0.3 to 0 eV": 0.34, "0 to 0.3 eV": 0.64, "0 to 1.5 eV": 1.07}, "shares_at_the_fermi_level_percent": {"La 5d": 40, "In 5p": 23, "In 5s": 11, "Al 3p": 9, "La 4f": 7, "the rest": 10}, "states_at_the_fermi_level_per_eV_per_atom_of_its_element": {"La 5d": 1.07, "La 4f": 0.2, "In 5s": 0.15, "In 5p": 0.3, "Al 3p": 0.24}}, "ground_state": {"method": "r²SCAN", "program": "our DFT code", "energy_above_hull_meV_per_atom": 47, "magnetic_order": "none"}, "notes_on_the_results": {"notes": ["Within 1.5 eV of the Fermi level the density of states, per eV and atom and averaged over about 0.1 eV, is highest (5.07) at the upper end of that range. Within 1.5 eV of the Fermi level it is lowest (0.23) at −0.45 eV."]}, "run_times": {"this_property": ["Our DFT code, r²SCAN single point with density of states (5 atoms, 8×8×8 k-mesh, 15×15×15 k-mesh for the density of states): 90 s on 4 vCPUs (Intel Xeon)."]}}